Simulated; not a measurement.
{"formula": "AuZnIn4", "space_group": "P4/mmm", "property": "electric field gradients and quadrupole couplings", "method": {"name": "r²SCAN", "program": "dft", "known_error": "In our tests on 74 crystals, 83 quadrupole couplings of various elements lay typically 10% from the measured ones, and within 25% four times in five, though small ones can be far off."}, "notes": ["Spin–orbit coupling is left out, which can move the gradients at and beside Au and In. In our tests it moved some heavy elements' by next to nothing, and Bi's in Bi₂Se₃ by over half."], "caution": "Some of these results are doubtful; see the notes after them.", "values": {"sites": null}, "structure": {"cell": {"a": 4.616, "c": 6.611}, "sites": [["Au", "1a", 0, 0, 0], ["Zn", "1d", 0.5, 0.5, 0.5], ["In", "4i", 0, 0.5, 0.2525]], "relaxed_in": "r²SCAN", "starting_structure": "a guess, made by putting other elements into another crystal's structure, and relaxing or resizing it with learned potentials"}, "ground_state": {"method": "r²SCAN", "program": "dft", "energy_above_hull_meV_per_atom": 0, "magnetic_order": "none"}, "notes_on_the_results": {"notes": ["The gradients are for atoms at rest. Vzz is the tensor's principal value of largest size, in 10²¹ V/m², and η its asymmetry. C_Q is the size of eQVzz/h, for ¹⁹⁷Au, which has spin 3/2 and Q = +547 mb (Stone, IAEA, INDC(NDS)-0833, 2021). None is given as a value, since a gradient at Au didn't settle.", "The gradient at Au didn't settle, since its Vzz of about −0.28 changes by 0.19 on a coarser mesh of k-points.", "Vzz at other sites: Zn −0.34, In −1.11. Vzz at Zn is unsure, since it changes much with the k-points.", "At another element's site that isn't called unsure, a coarser mesh of k-points may change the gradient by up to a quarter, or by 0.04 × 10²¹ V/m² where it is small."]}, "run_times": {"this_property": ["r²SCAN single point with electric field gradients (6 atoms, 2,800 k-points, 800 eV cutoff): 24 s on 16 vCPUs (AMD EPYC).", "r²SCAN single point with electric field gradients (6 atoms, 1,372 k-points, 800 eV cutoff): 57 s on 4 vCPUs (AMD EPYC).", "Together these used 10 vCPU-minutes."]}}